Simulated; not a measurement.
{"formula": "LiAsF6·3H2O", "space_group": "P6_3mc", "property": "band gap under pressure", "method": {"name": "r²SCAN+rVV10, from cells of slightly less and more volume with the shape and atoms relaxed, at 0 K", "program": "dft", "known_error": "In our tests of r²SCAN on nine mostly stiff crystals without moments, the gap's dE/d ln V was on average 1.0 eV from the measured one and its dE/dP 7 meV per GPa, though a soft crystal's error per GPa can be many times that."}, "notes": ["Its molecules, chains or layers are only weakly bound to one another, so the modulus, and any slope per GPa, is rough.", "The remaining notes are on the crystal's structure and ground state.", "The gap in r²SCAN+rVV10 is typically 20 to 30% too narrow, by our tests."], "values": {"gap_slope_with_pressure_meV_per_GPa": -147, "gap_slope_with_log_volume_eV": 3.39, "least_direct_gap_slope_with_log_volume_eV": 3.34, "hydrostatic_bulk_modulus_GPa": 23.0}, "structure": {"cell": {"a": 8.269, "c": 5.285}, "sites": [["Li", "2a", 0, 0, -0.0043], ["H", "12d", 0.0597, 0.3049, 0.2399], ["As", "2b", "1/3", "2/3", 0.8844], ["O", "6c", 0.1115, 0.8885, 0.2461], ["F", "6c", 0.2338, 0.7662, 0.6971], ["F", "6c", 0.4328, 0.5672, 0.076]], "relaxed_in": "r²SCAN+rVV10", "starting_structure": "a calculated one from the Materials Project"}, "ground_state": {"method": "r²SCAN+rVV10", "program": "dft", "energy_above_hull_meV_per_atom": 0, "band_gap_eV": 4.8, "magnetic_order": "none"}, "notes_on_the_results": {"notes": ["With 2% less and more volume (steps of 0.02 in ln V), and the shape and atoms relaxed, the pressure changes by +0.49 and −0.43 GPa, which is a bulk modulus of 23.0 GPa. Each 1% of volume changes a by 0.21% and c by 0.57%.", "The r²SCAN+rVV10 gap changes by −68 meV when squeezed and by +67 meV when stretched, so dE/d ln V is 3.39 eV and dE/dP is −147.2 meV per GPa.", "The least direct gap changes by −67 meV when squeezed and by +67 meV when stretched, so its dE/d ln V is 3.34 eV and its dE/dP is −145.1 meV per GPa."]}, "run_times": {"this_property": ["r²SCAN+rVV10 relaxation in a fixed cell, 5 runs (34 atoms, 175 k-points): from 11 s (1 step) to 28 s (4 steps) on 16 vCPUs (AMD EPYC), summing to 1.7 min.", "r²SCAN+rVV10 single point with band energies, 3 runs (34 atoms, 45 k-points, bands at 26 k-points): 9 to 10 s each on 16 vCPUs (AMD EPYC), summing to 29 s.", "Together these used 35 vCPU-minutes."]}}